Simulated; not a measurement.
{"formula": "CaAuAs", "space_group": "P6_3/mmc", "property": "lattice thermal conductivity", "of": {"temperature_K": 300}, "method": {"name": "the phonons' Boltzmann equation with three-phonon, four-phonon and isotope scattering but none by electrons, and wave-like tunnelling between branches, on forces from r²SCAN", "program": "The DFT code, phono3py 4.13 and FourPhonon 1.3, with our own scripts for the force constants", "known_error": "In our test of r²SCAN near 300 K on 44 crystals that are bonded in three dimensions, it lay typically 13% above single crystals' measured values and 50% above polycrystals', and one in ten was off by a factor of 2. None of those was a metal or a magnet, or held hydrogen."}, "notes": ["The crystal is taken as perfectly ordered, and any mixing of its elements on one kind of site, as in a solid solution, would usually lower the conductivity, and greatly if their masses differ widely.", "The conductivity is a mean over directions, for the perfect lattice as it is at 0 K, whether or not that survives to this temperature.", "The force constants were fitted to the forces in 92 randomly displaced supercells, without the long-range forces of Born charges, which need a gap.", "In r²SCAN the crystal has no gap, or one of under 0.1 eV. Heat that electrons carry, which is most of a good metal's, is left out, and so is their scattering of phonons. In our test, InAs, InSb and black phosphorus, whose calculated gaps are under 0.1 eV, came within 13% of their measured conductivities. Cu, TiC and θ-TaN came within 15% of the lattice's part in published calculations that have that scattering, but W was 4 times as high. Al was about 2 to 3.5 times as high as published even without it. TiN, HfN, TaC and NbC, which were checked for their high values, were 4 to 9 times as high as published lattice parts.", "The strongest bonds set the cubic forces' share, which says little of a loosely held atom.", "The carriers' medians are weighted by the heat that each mode carries, and that of the free path needn't be the product of the other two. These medians follow whichever modes still carry the heat, so more scattering can raise them.", "The carriers' speed along a direction is only its part that way, and the figures that name no direction are of the mean.", "Branches are counted from the lowest at each wavevector.", "The phonons' mesh has 2,025 wavevectors, and a listed mode's share of the heat is that of all its equivalent wavevectors together. The modes nearest Γ also stand for the longer waves that the mesh misses, so their shares, and those of the lowest frequencies, depend on the mesh. The four-phonon rates are sampled at random, so the lifetime and share of a mode that is scattered mostly that way can be far off.", "Tunnelling between branches is in the conductivity, and is left out of the shares of the heat and of the medians.", "The heat capacity and the diffusivity too are the vibrations' alone.", "The supercells' electrons are smeared by 0.2 eV, which weakens any anomaly that comes from the Fermi surface.", "Wavevectors q are in the reciprocal axes of the conventional cell.", "The values leave out spin–orbit coupling."], "structure": {"cell": {"a": 4.411, "c": 7.968}, "sites": [["Ca", "2a", 0, 0, 0], ["Au", "2c", "1/3", "2/3", 0.25], ["As", "2d", "1/3", "2/3", 0.75]], "relaxed_in": "r²SCAN", "starting_structure": "a calculated one from the Alexandria database"}, "values": {"conductivity_W_per_m_K": 1.8, "conductivity_by_axis_W_per_m_K": {"a": 2.2, "b": 2.2, "c": 1.0}, "isotopically_pure_conductivity_W_per_m_K": 1.8, "conductivity_in_100_nm_grains_W_per_m_K": 1.3, "conductivity_by_axis_within_one_100_nm_grain_W_per_m_K": {"a": 1.5, "b": 1.5, "c": 0.81}, "frequency_below_which_heat_is_carried_in_100_nm_grains_cm-1": {"50%": 48, "90%": 159}, "percent_of_heat_by_the_lowest_three_branches_in_100_nm_grains": 50, "lattice_thermal_diffusivity_mm2_per_s": 0.99, "isochoric_heat_capacity_MJ_per_m3_K": 1.79, "heat_carriers": {"median_free_path_nm": 16, "median_speed_km_per_s": 1.7, "median_lifetime_ps": 9.2, "percent_of_heat_capacity_that_carries_half_the_heat": 1.1}, "heat_carriers_along_the_best_direction": {"median_speed_km_per_s": 1.5, "median_lifetime_ps": 9.2, "percent_of_heat_capacity_that_carries_half_the_heat": 0.51}, "heat_carriers_along_the_worst_direction": {"median_speed_km_per_s": 1.1, "median_lifetime_ps": 7.3, "percent_of_heat_capacity_that_carries_half_the_heat": 0.96}, "frequency_below_which_heat_is_carried_cm-1": {"50%": 38, "90%": 129}, "percent_of_heat_by_frequency_cm-1": {"0 to 20": 10, "20 to 40": 42, "40 to 60": 20, "60 to 80": 14, "80 to 100": 3, "100 to 120": 0, "120 to 140": 1, "140 to 160": 2, "160 to 180": 1, "180 to 200": 3, "over 200": 3}, "percent_of_heat_by_branch": {"1": 14, "2": 21, "3": 28, "4": 5, "5": 6, "6": 9, "7 to 18": 18}, "modes_that_carry_the_most_heat": [{"branch": 3, "at": "q = (1/15, 0, 0)", "equivalent_wavevectors": 6, "frequency_cm-1": 26, "speed_km_per_s": 4.3, "lifetime_ps": 69, "percent_of_heat": 13.3}, {"branch": 3, "at": "q = (1/15, 0, 1/9)", "equivalent_wavevectors": 12, "frequency_cm-1": 28, "speed_km_per_s": 3.9, "lifetime_ps": 28, "percent_of_heat": 7.4}, {"branch": 2, "at": "q = (1/15, 0, 0)", "equivalent_wavevectors": 6, "frequency_cm-1": 12, "speed_km_per_s": 2.0, "lifetime_ps": 57, "percent_of_heat": 2.3}, {"branch": 1, "at": "q = (1/15, 0, 1/9)", "equivalent_wavevectors": 12, "frequency_cm-1": 15, "speed_km_per_s": 1.9, "lifetime_ps": 34, "percent_of_heat": 2.0}, {"branch": 1, "at": "q = (1/15, 0, 0)", "equivalent_wavevectors": 6, "frequency_cm-1": 10, "speed_km_per_s": 1.8, "lifetime_ps": 57, "percent_of_heat": 1.8}, {"branch": 6, "at": "q = (2/15, 1/15, 1/9)", "equivalent_wavevectors": 24, "frequency_cm-1": 62, "speed_km_per_s": 2.8, "lifetime_ps": 9.2, "percent_of_heat": 1.8}, {"branch": 2, "at": "q = (1/15, 1/15, 1/9)", "equivalent_wavevectors": 12, "frequency_cm-1": 22, "speed_km_per_s": 1.9, "lifetime_ps": 31, "percent_of_heat": 1.5}, {"branch": 3, "at": "q = (1/15, 0, 2/9)", "equivalent_wavevectors": 12, "frequency_cm-1": 34, "speed_km_per_s": 3.0, "lifetime_ps": 12, "percent_of_heat": 1.4}], "heat_capacity_weighted_anharmonic_linewidth_percent_of_frequency": 3.5, "cubic_forces_at_classical_thermal_displacements_percent_of_harmonic": 25, "four_phonon_percent_of_heat_carrying_phonons_scattering": 22, "tunnelling_percent_of_conductivity": 4}, "ground_state": {"method": "r²SCAN", "program": "dft", "energy_above_hull_meV_per_atom": 0, "magnetic_order": "none"}, "notes_on_the_results": {"notes": ["The conductivity would be 33% higher without four-phonon scattering, and unchanged in the relaxation-time approximation.", "Our own correction for the longest sound waves, which phono3py's mesh samples poorly, gives 12% of the conductivity.", "The grains' walls are taken to scatter every phonon. The conductivity in grains includes 0.08 W/(m K) of tunnelling, which was calculated again with the walls' scattering added to the modes' widths. The values by axis within one grain include tunnelling.", "Tunnelling isn't calculated again for the mean values without four-phonon scattering and with one isotope of each element, but is held at 0.08 W/(m K).", "By the fitted force constants, the lowest optical mode at Γ is 31 cm⁻¹, moving the atoms mostly along c, with 67% of its kinetic energy on As and 31% on Au; and the lowest mode of the waves that double the cell, at A, is 34 cm⁻¹, moving the atoms mostly perpendicular to c, with 69% of its kinetic energy on Au and 23% on As. Under 40 cm⁻¹ the fit can be off by tens of cm⁻¹, and can hide a weak instability. A mode can be low because its atoms are heavy, so these shares needn't show which atom is held most loosely.", "A separate calculation of its harmonic spectrum, by frozen waves, found no imaginary mode at its own wavevectors.", "The remaining notes are on the crystal's structure and ground state.", "The crystal's relaxation began in space group P6_3mc with 6 atoms in the primitive cell, and ended within 0.03 Å of the higher symmetry of space group P6_3/mmc."]}, "run_times": {"this_property": ["Drawing of randomly displaced supercells: 1 s on 4 vCPUs (AMD EPYC).", "r²SCAN single point, 94 runs: from 12 s (24 atoms, 36 k-points) to 55 s (30 atoms, 80 k-points) on 16 vCPUs (AMD EPYC), summing to 34 min.", "r²SCAN single point, 2 runs (18 atoms, 36 k-points): 23 s each on 4 vCPUs (AMD EPYC).", "phono3py and FourPhonon, phonon Boltzmann transport with three-phonon scattering and randomly sampled four-phonon processes, after a fit of force constants to given forces (6 atoms, 2,025 three-phonon q-points): 2.8 min on 16 vCPUs (AMD EPYC).", "Together these used 9.9 vCPU-hours."]}}